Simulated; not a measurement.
{"formula": "Y2(SO4)3", "space_group": "Pbcn", "property": "relaxed structure and formation energy", "method": {"name": "r²SCAN", "program": "dft", "known_error": "On oxides and halides in our tests, it missed measured formation enthalpies by 0.07 eV per atom and volumes by 1% on average. Its competing phases and elements may have used any of our builds. Put on one zero, their energies agreed within 0.13 meV per atom in nine of ten, but about one magnetic run in fifty ended in another state."}, "notes": ["A learned potential took the relaxation's first steps, and DFT finished it. No distortion of lower symmetry was looked for, except any that an order of spins or orbitals brings, so the crystal may be unstable against one.", "The hull is built from a list of measured and predicted phases of these elements, in the same method. Most of those were relaxed by a learned potential and then loosely by DFT, which in a few left the potential's cell as it was.", "In our tests the cohesive energies of 22 transition metals missed by 0.4 eV per atom on average, and a compound carries its elements' errors in proportion.", "A label such as S1 counts that element's sites, in the structure's order.", "The gap in r²SCAN is typically 20 to 30% too narrow, by our tests."], "values": {"formation_energy_eV_per_atom": -2.321, "energy_above_hull_meV_per_atom": 0, "cohesive_energy_eV_per_atom": 5.33, "band_gap_eV": 6.53, "gap_is_direct": true, "least_direct_gap_eV": 6.53, "density_g_per_cm3": 2.8, "volume_Å3_per_atom": 16.28, "magnetic_order": "none", "dimensions_of_bonding": 3, "is_polar": false, "nearest_neighbours_Å": {"S–O": 1.47, "Y–O": 2.22}, "neighbours": {"Y": "6 O at 2.22 to 2.25 Å [YO₆ octahedron, angles 87 to 95°]", "S1 and S2": "4 O at 1.47 Å", "O1, O2, O3, O4, O5 and O6": "1 S at 1.47 Å and 1 Y at 2.22 to 2.25 Å"}, "lowest_mixture_of_other_formulas": [{"formula": "Y2S6O21", "space_group": "P-1", "share_of_atoms": 0.682, "formation_energy_eV_per_atom": -1.872, "structure_is_by_analogy": true}, {"formula": "Y2O2(SO4)", "space_group": "C2/c", "share_of_atoms": 0.318, "formation_energy_eV_per_atom": -2.951, "structure_is_by_analogy": true}], "energy_above_that_mixture_meV_per_atom": -107}, "measured": ["Measured on Y2(SO4)3 (phase not stated): density 2.606 g/cm³.", "Measured on Y2(SO4)3 (phase not stated): density 2.61 g/cm³.", "Measured on Y2(SO4)3 (phase not stated): formation enthalpy -2.409 eV/atom (298 K).", "Measured on Y2(SO4)3 (phase not stated): formation enthalpy -3952 kJ/mol (298 K).", "Measured on Y2(SO4)3 (phase not stated): formation enthalpy -3952 kJ/mol, or -2.409 eV/atom (298 K).", "Measured: volume 15.91 Å³/atom (diffraction)."], "structure": {"cell": {"a": 12.822, "b": 9.248, "c": 9.335}, "sites": [["Y", "8d", 0.1177, 0.2494, 0.037], ["S", "4c", 0, 0.9667, 0.25], ["S", "8d", 0.1459, 0.3943, 0.3871], ["O", "8d", 0.0413, 0.3377, 0.4203], ["O", "8d", 0.0574, 0.1255, 0.8512], ["O", "8d", 0.0751, 0.058, 0.1722], ["O", "8d", 0.1472, 0.4477, 0.9057], ["O", "8d", 0.1733, 0.3595, 0.2378], ["O", "8d", 0.222, 0.3279, 0.4853]], "relaxed_in": "r²SCAN", "before_relaxation": {"source": "a calculated one from the Materials Project", "space_group": "Pbcn", "cell": {"a": 12.793, "b": 9.224, "c": 9.3}, "sites": [["Y", "8d", 0.1183, 0.2493, 0.0365], ["S", "4c", 0, 0.9656, 0.25], ["S", "8d", 0.1455, 0.3936, 0.3878], ["O", "8d", 0.0409, 0.338, 0.4207], ["O", "8d", 0.0595, 0.1264, 0.8487], ["O", "8d", 0.0733, 0.0569, 0.1692], ["O", "8d", 0.1475, 0.4485, 0.9058], ["O", "8d", 0.1731, 0.3582, 0.2387], ["O", "8d", 0.2211, 0.327, 0.4864]]}}, "notes_on_the_results": {"notes": ["Through its 6 O, Y shares corners with 6 S. Through its 4 O, each S shares corners with 4 Y.", "The formation energy is relative to hcp Y (ferromagnetic in r²SCAN, unlike the real metal; the moments lower that metal by about 40 meV per Y atom), orthorhombic S₈ and O₂ molecules.", "Another structure of this formula, one from the Materials Project in space group R-3c, is level with the crystal, and its volume is about 5% larger.", "The relaxed crystal is itself among the listed phases, one from the Materials Project, and the Materials Project or the COD lists a sample in its space group.", "No moments survive from a start with parallel spins.", "The band gap is direct, at Γ."]}, "run_times": {"relaxation_and_ground_state": ["The learned potential PET-MAD, first guess at the structure, which DFT may not use (68 atoms): 20 s on 4 vCPUs (AMD EPYC).", "r²SCAN single point, 2 runs (68 atoms): 35 s (8 k-points, spin-polarised) and 3.9 min (36 k-points) on 4 vCPUs (AMD EPYC).", "r²SCAN relaxation (68 atoms, 8 k-points, 5 steps): 52 s on 4 vCPUs (AMD EPYC 9R45).", "r²SCAN single point with band energies (68 atoms, 8 k-points, bands at 47 k-points): 36 s on 16 vCPUs (AMD EPYC).", "r²SCAN single point with band energies (68 atoms, 8 k-points, bands at 5 k-points): 77 s on 4 vCPUs (Intel Xeon Platinum 8488C).", "Together these used 37 vCPU-minutes."]}}